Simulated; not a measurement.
{"material": "amorphous SiO₂/largely crystalline HfO₂ with an oxide layer of 75% Be and 25% Ti", "family": "dipole layers between amorphous silica and largely crystalline hafnia", "design": {"dopant": "Ti", "codopant": "Be", "share": 75}, "added_cations_1e14_per_cm2": {"Be": 5.44, "Ti": 1.81}, "method": "Learned potentials made this structure. NEP89 quenched the two films, and PET-MAD relaxed them, and then, with every mass set to 25 u, melted the middle of the stack at 5000 K, held it at 3200 K for 4.5 ps, cooled it to 1400 K in 9 ps and then to 100 K, and relaxed it. r²SCAN at 500 eV (PAW, Γ point, dipole correction) then relaxed it for up to 12 steps, towards 0.12 eV/Å. Atoms tagged 0 stayed where the potentials put them, and those tagged 2 moved as one body. The undoped stacks' and crystalline oxides' values were calculated beforehand in the DFT code, with the same PAW files. A threshold shift is the vacuum step of a blank, which is the same stack with a layer of HfO₂, less this stack's.", "check_against_measurements": "This method missed its check: for six elements, differences between mean shifts were 0.32 V off, where 0.25 was allowed and predicting no change gives 0.44. That supports a large change's direction, and not its size. The other quantities are unchecked. No measured shift was compared for Be. Measured with Ti alone, in other stacks: about +0.25 V for 1 nm of its oxide (Maeng et al., Applied Physics Letters 96, 082905, 2010).", "limits": "There is no silicon channel, gate metal or fixed charge, and the layer was put at the interface by hand. The potentials have no explicit long-range electrostatics. PET-MAD's energies favour large dipoles more than r²SCAN's do, so it probably exaggerates differences between layers. The slab's free faces can set its gap. The melt's height is fixed by an assumed volume for each oxide, which the added thickness mostly repeats.", "note": "This is one small glass. Its step scatters from glass to glass by 0.6 to 1.2 V, depending on the layer, so only the mean of many is a prediction. A state's shares are as the DFT code divides it among the atoms, and another division would give other shares.", "zero_of_the_shifts": "The blank only adds HfO₂ to HfO₂, which should shift nothing, yet its vacuum step lies 0.26 ± 0.05 V from that of the stack with no layer, for an unknown cause. So the zero of these shifts is unsure by about that much, and those from the blank were mostly more negative than the measured ones.", "threshold_shift_of_all_cells_V": {"mean": 0.125, "standard_error": 0.074, "cells": 128, "mean_from_the_stack_with_no_layer": 0.389}, "r2SCAN": {"vacuum_step_hafnia_less_silica_eV": -2.148, "slab_gap_eV": 3.12, "highest_filled_state_shares": {"Si": 0.02, "O": 0.94, "Hf": 0.0, "Be": 0.04, "Ti": 0.0}, "lowest_empty_state_shares": {"Si": 0.0, "O": 0.21, "Hf": 0.04, "Be": 0.01, "Ti": 0.74}, "threshold_shift_V": 0.542, "largest_force_left_eV_per_angstrom": 0.076, "dopants": {"Be": {"effective_coordination_number": 3.18, "oxygen_bond_angstrom": 1.588, "share_of_its_oxygens_on_Si": 0.47, "share_of_its_oxygens_on_Hf": 0.53}, "Ti": {"effective_coordination_number": 3.97, "oxygen_bond_angstrom": 1.84, "share_of_its_oxygens_on_Si": 0.25, "share_of_its_oxygens_on_Hf": 0.5}}, "Si_O_Si_bridges": 42, "oxygens_on_one_Si": 12, "O_O_bonds": 0}, "structure_from_the_learned_potentials": {"cell_angstrom": [10.5, 10.5, 28.0], "elements": "Si Si O O Si O O Si O Si Si Si O O O O Si Si O O O O Si O O O O O Si O Si O O O O O Si O Si O Si O O O O O O O O O Si O Si Si Si Si O Si O O O O O Si Si O O O O O O Si O Hf O Hf O O O O O O O O O Hf O Hf Hf O O O O O O Hf Hf O Hf Hf O O O O O O Hf Hf O Hf Hf Hf O O Hf O Hf O O Hf O Hf O O Hf Hf O Hf O O O O O O Hf O O O O Hf O Hf O O Be O O Be O Be Ti Ti O Be Be O O O O Be O O", "tags": "011000010001101000101101010110100101011010111000000101110001111011010101222121111121211212211212111121122221112122212222222212112221112211221111111111111111111111", "positions_angstrom": [[4.136, 7.156, 6.341], [7.298, 0.294, 11.394], [7.702, 1.76, 10.783], [8.192, 3.64, 8.66], [0.783, 10.255, 5.993], [3.46, 0.611, 9.025], [5.888, 6.121, 8.56], [4.681, 6.93, 12.029], [10.328, 5.417, 7.938], [1.398, 2.364, 6.487], [1.23, 7.497, 5.912], [5.18, 8.196, 14.636], [8.162, 9.531, 10.86], [1.045, 3.868, 6.063], [2.37, 2.729, 9.814], [9.166, 0.664, 8.858], [3.33, 0.616, 7.418], [4.938, 7.411, 8.957], [5.294, 8.062, 13.01], [4.761, 0.127, 6.879], [10.302, 8.824, 17.242], [10.268, 5.936, 17.411], [5.347, 4.935, 7.538], [0.415, 10.186, 12.985], [4.253, 4.158, 8.447], [5.704, 0.226, 11.042], [7.31, 9.97, 7.094], [1.314, 6.488, 9.946], [8.849, 8.035, 10.839], [4.71, 5.647, 6.222], [8.371, 3.138, 10.212], [0.608, 2.029, 7.868], [0.932, 1.259, 5.358], [0.948, 0.58, 10.055], [3.703, 7.352, 7.9], [3.186, 4.889, 10.763], [5.804, 9.42, 7.162], [4.8, 2.761, 10.716], [7.391, 5.647, 11.968], [8.168, 1.87, 6.713], [10.435, 1.564, 9.265], [9.794, 10.191, 6.59], [9.402, 1.371, 14.396], [4.99, 1.614, 13.164], [0.887, 5.402, 12.313], [0.265, 6.257, 5.469], [1.03, 7.616, 7.542], [5.348, 8.243, 6.094], [2.071, 10.156, 7.012], [5.714, 8.797, 8.666], [7.937, 3.423, 7.086], [9.97, 2.782, 10.226], [8.584, 0.428, 7.336], [2.44, 1.138, 10.155], [3.698, 3.658, 9.891], [2.046, 5.915, 11.298], [6.418, 3.913, 6.909], [10.377, 4.962, 6.376], [2.784, 7.264, 5.484], [4.653, 7.43, 10.503], [7.315, 0.38, 13.041], [7.849, 4.347, 11.112], [1.407, 2.055, 14.012], [0.256, 6.779, 8.707], [4.693, 1.37, 11.588], [7.644, 6.972, 11.061], [2.973, 2.084, 6.788], [9.551, 7.652, 9.391], [0.846, 8.879, 5.142], [9.897, 7.841, 12.06], [8.918, 4.305, 6.131], [0.373, 0.844, 14.087], [3.529, 0.431, 22.794], [10.149, 7.428, 21.33], [6.015, 2.179, 21.03], [8.626, 5.7, 18.698], [6.013, 5.678, 21.038], [9.963, 7.434, 19.286], [1.811, 2.257, 17.105], [7.41, 4.014, 19.093], [4.599, 7.417, 19.23], [3.963, 7.132, 15.01], [0.764, 9.177, 21.038], [7.405, 3.037, 13.608], [0.761, 5.68, 21.044], [10.231, 5.951, 13.794], [9.82, 2.378, 17.167], [2.236, 2.18, 22.422], [5.69, 0.409, 16.995], [8.777, 3.928, 22.799], [8.738, 2.184, 20.835], [7.252, 9.746, 17.597], [9.672, 0.463, 19.033], [3.491, 2.186, 20.838], [6.941, 1.974, 17.742], [10.148, 3.929, 21.327], [3.227, 2.184, 18.646], [4.524, 2.185, 17.157], [0.691, 4.093, 17.229], [8.585, 2.379, 18.762], [6.014, 9.178, 21.035], [7.215, 5.577, 17.238], [9.926, 3.986, 19.12], [3.489, 9.177, 20.842], [3.527, 3.928, 22.797], [8.735, 5.678, 20.842], [2.235, 5.678, 22.427], [3.365, 9.12, 18.769], [6.407, 7.674, 15.559], [8.763, 9.068, 18.686], [2.235, 9.177, 22.426], [0.542, 0.732, 17.333], [8.778, 0.431, 22.789], [8.776, 7.429, 22.8], [7.484, 9.177, 22.423], [7.488, 7.472, 18.868], [10.152, 0.429, 21.322], [6.336, 3.927, 22.848], [3.486, 5.678, 20.84], [7.486, 2.18, 22.419], [3.526, 7.428, 22.795], [4.902, 0.429, 21.324], [6.338, 0.431, 22.848], [1.086, 3.927, 22.854], [3.181, 5.72, 18.684], [7.484, 5.677, 22.425], [4.714, 5.742, 17.355], [5.955, 3.88, 17.613], [1.089, 0.43, 22.848], [1.086, 7.431, 22.858], [6.336, 7.429, 22.851], [2.068, 4.008, 18.883], [4.603, 0.427, 19.118], [2.05, 0.208, 18.571], [4.898, 3.928, 21.323], [8.738, 9.175, 20.84], [4.614, 3.884, 19.156], [2.043, 7.48, 18.423], [0.764, 2.18, 21.035], [4.899, 7.426, 21.324], [6.345, 1.391, 15.256], [6.023, 7.353, 17.472], [0.701, 10.381, 15.515], [0.042, 7.882, 14.516], [0.45, 7.342, 18.02], [5.744, 5.652, 12.23], [4.634, 9.076, 17.259], [8.096, 1.611, 13.78], [2.376, 5.253, 16.754], [0.145, 8.888, 15.69], [3.753, 5.346, 15.485], [5.858, 2.894, 14.308], [2.957, 4.308, 14.316], [5.922, 0.398, 13.989], [10.49, 8.77, 13.116], [3.169, 0.825, 11.542], [0.4, 4.46, 15.029], [5.161, 9.828, 14.86], [3.056, 6.794, 12.269], [1.584, 3.518, 14.333], [5.416, 4.222, 15.528], [8.359, 5.707, 13.279]]}, "structure_after_r2SCAN": {"cell_angstrom": [10.5, 10.5, 28.0], "elements": "Si Si O O Si O O Si O Si Si Si O O O O Si Si O O O O Si O O O O O Si O Si O O O O O Si O Si O Si O O O O O O O O O Si O Si Si Si Si O Si O O O O O Si Si O O O O O O Si O Hf O Hf O O O O O O O O O Hf O Hf Hf O O O O O O Hf Hf O Hf Hf O O O O O O Hf Hf O Hf Hf Hf O O Hf O Hf O O Hf O Hf O O Hf Hf O Hf O O O O O O Hf O O O O Hf O Hf O O Be O O Be O Be Ti Ti O Be Be O O O O Be O O", "tags": "011000010001101000101101010110100101011010111000000101110001111011010101222121111121211212211212111121122221112122212222222212112221112211221111111111111111111111", "positions_angstrom": [[4.136, 7.156, 6.341], [7.32, 0.389, 11.404], [7.709, 1.851, 10.788], [8.192, 3.64, 8.66], [0.783, 10.255, 5.993], [3.46, 0.611, 9.025], [5.888, 6.121, 8.56], [4.706, 7.014, 12.028], [10.328, 5.417, 7.938], [1.398, 2.364, 6.487], [1.23, 7.497, 5.912], [5.183, 8.446, 14.546], [8.193, 9.621, 10.891], [1.045, 3.868, 6.063], [2.368, 2.744, 9.815], [9.166, 0.664, 8.858], [3.33, 0.616, 7.418], [4.938, 7.411, 8.957], [5.313, 8.21, 12.937], [4.761, 0.127, 6.879], [10.318, 9.152, 17.135], [10.301, 6.265, 17.309], [5.347, 4.935, 7.538], [0.326, 10.443, 12.889], [4.253, 4.158, 8.447], [5.728, 0.287, 11.058], [7.31, 9.97, 7.094], [1.327, 6.51, 9.937], [8.872, 8.121, 10.828], [4.71, 5.647, 6.222], [8.406, 3.207, 10.213], [0.608, 2.029, 7.868], [0.932, 1.259, 5.358], [0.953, 0.591, 10.048], [3.703, 7.352, 7.9], [3.19, 4.915, 10.773], [5.804, 9.42, 7.162], [4.806, 2.803, 10.686], [7.428, 5.736, 11.962], [8.168, 1.87, 6.713], [10.433, 1.571, 9.263], [9.794, 10.191, 6.59], [9.396, 1.73, 14.268], [4.977, 1.762, 13.125], [0.906, 5.502, 12.322], [0.265, 6.257, 5.469], [1.03, 7.616, 7.542], [5.348, 8.243, 6.094], [2.071, 10.156, 7.012], [5.714, 8.797, 8.666], [7.937, 3.423, 7.086], [9.992, 2.805, 10.223], [8.584, 0.428, 7.336], [2.443, 1.151, 10.15], [3.684, 3.684, 9.884], [2.073, 5.97, 11.29], [6.418, 3.913, 6.909], [10.377, 4.962, 6.376], [2.784, 7.264, 5.484], [4.651, 7.446, 10.494], [7.328, 0.552, 13.046], [7.923, 4.462, 11.085], [1.405, 2.341, 13.845], [0.256, 6.779, 8.707], [4.695, 1.428, 11.565], [7.66, 7.073, 11.068], [2.973, 2.084, 6.788], [9.568, 7.684, 9.395], [0.846, 8.879, 5.142], [9.941, 7.967, 12.054], [8.918, 4.305, 6.131], [0.348, 1.147, 13.948], [3.517, 0.764, 22.685], [10.137, 7.762, 21.222], [6.003, 2.512, 20.922], [8.648, 6.029, 18.585], [6.0, 6.012, 20.929], [9.979, 7.767, 19.179], [1.819, 2.581, 16.994], [7.429, 4.34, 18.989], [4.6, 7.739, 19.125], [3.958, 7.411, 14.956], [0.751, 9.51, 20.929], [7.306, 3.266, 13.471], [0.749, 6.013, 20.935], [10.255, 6.225, 13.735], [9.824, 2.701, 17.054], [2.224, 2.513, 22.314], [5.699, 0.724, 16.926], [8.765, 4.261, 22.69], [8.726, 2.518, 20.726], [7.274, 10.082, 17.498], [9.687, 0.796, 18.931], [3.479, 2.519, 20.73], [6.945, 2.294, 17.657], [10.136, 4.262, 21.218], [3.226, 2.505, 18.534], [4.523, 2.506, 17.056], [0.7, 4.408, 17.117], [8.598, 2.702, 18.653], [6.001, 9.511, 20.926], [7.243, 5.894, 17.135], [9.933, 4.309, 19.014], [3.477, 9.51, 20.733], [3.515, 4.262, 22.688], [8.723, 6.011, 20.733], [2.223, 6.011, 22.318], [3.356, 9.437, 18.66], [6.42, 7.956, 15.473], [8.781, 9.4, 18.573], [2.222, 9.51, 22.317], [0.548, 1.065, 17.209], [8.765, 0.765, 22.68], [8.764, 7.762, 22.692], [7.472, 9.51, 22.314], [7.511, 7.801, 18.752], [10.14, 0.762, 21.213], [6.324, 4.261, 22.739], [3.474, 6.011, 20.732], [7.474, 2.513, 22.31], [3.514, 7.761, 22.686], [4.889, 0.763, 21.215], [6.326, 0.764, 22.739], [1.074, 4.26, 22.745], [3.193, 6.032, 18.575], [7.472, 6.011, 22.316], [4.746, 6.044, 17.264], [5.976, 4.203, 17.527], [1.076, 0.763, 22.74], [1.074, 7.764, 22.749], [6.324, 7.762, 22.742], [2.074, 4.33, 18.791], [4.609, 0.753, 19.018], [2.062, 0.532, 18.444], [4.886, 4.262, 21.214], [8.726, 9.508, 20.731], [4.62, 4.209, 19.058], [2.051, 7.798, 18.311], [0.752, 2.514, 20.926], [4.886, 7.76, 21.216], [6.347, 1.664, 15.182], [6.032, 7.664, 17.38], [0.683, 10.715, 15.392], [0.093, 8.166, 14.464], [0.463, 7.672, 17.912], [5.784, 5.748, 12.26], [4.648, 9.393, 17.176], [8.052, 1.858, 13.7], [2.42, 5.535, 16.656], [0.174, 9.211, 15.593], [3.787, 5.604, 15.39], [5.782, 3.141, 14.215], [3.014, 4.533, 14.23], [5.93, 0.635, 13.945], [10.5, 9.001, 13.058], [3.184, 0.851, 11.535], [0.456, 4.736, 14.968], [5.143, 10.066, 14.758], [3.084, 6.853, 12.265], [1.596, 3.804, 14.196], [5.45, 4.502, 15.44], [8.4, 5.851, 13.266]]}, "run_times": ["melt and quench of 2 cells with the learned potential PET-MAD, 64 runs (162 atoms): 3,351 to 7,059 s each on 4 vCPUs (AMD EPYC).", "r²SCAN relaxation, 128 runs (162 atoms): 124 to 1,234 s each on 16 vCPUs (AMD EPYC, Intel Xeon).", "HSE06 single point, 4 runs (162 atoms): 381 to 1,154 s each on 16 vCPUs (AMD EPYC, Intel Xeon)."]}